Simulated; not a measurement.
{"formula": "MnUTe3", "space_group": "Cmcm", "property": "band gap", "method": {"name": "HSE06, without phonons or spin–orbit coupling", "program": "dft", "known_error": "We have no test on such magnets, and in our tests on four magnetic dioxides of actinides HSE06 missed the measured gap by 0.3 eV on average."}, "notes": ["The least direct gap is taken within one spin.", "HSE06 can hold up moments and open a false gap in a compound that is really a metal, as many with one d electron or a mixed valence are.", "HSE06 with spin–orbit coupling isn't set up here for magnets.", "Spin–orbit coupling, which is left out, splits a partly filled f shell, and may change this gap markedly.", "Coordinates of k are in the reciprocal axes of the conventional cell.", "The remaining notes are on the crystal's structure and ground state.", "A partly filled 5f shell has several states in r²SCAN, and a calculation can end in one that is up to 0.1 eV per atom above the lowest, with another gap and another ranking of the magnetic orders. In our tests, r²SCAN's volumes for metals with moments on uranium ran from 4% too small to 7% too large.", "DFT can miss strong correlation in the 5f bands of uranium, so the real states at the Fermi level may be quite different.", "r²SCAN+rVV10 can give a metal moments that are too large, or that the real one lacks, and can choose the wrong order."], "caution": "The crystal's structure or ground state is in some doubt; see the notes after the results.", "values": {"band_gap_eV": 0.29, "gap_type": "between opposite spins", "valence_top_at": "zone-boundary point k = (0, 1, 0)", "conduction_bottom_at": "zone-boundary point k = (0, 1, 0)", "least_direct_gap_eV": 0.33, "least_direct_gap_at": "zone-boundary point k = (0, 1, 0)", "band_gap_with_spin_orbit_eV": null}, "structure": {"cell": {"a": 4.159, "b": 13.37, "c": 10.127}, "sites": [["Mn", "4a", 0, 0, 0], ["U", "4c", 0, 0.2452, 0.25], ["Te", "4c", 0, 0.9183, 0.25], ["Te", "8f", 0, 0.3559, 0.554]], "relaxed_in": "r²SCAN+rVV10", "starting_structure": "a guess, made by putting other elements into another crystal's structure, and relaxing or resizing it with learned potentials"}, "ground_state": {"method": "r²SCAN+rVV10", "program": "dft", "energy_above_hull_meV_per_atom": 24, "band_gap_eV": 0.0, "band_gap_with_spin_orbit_eV": 0.0, "magnetic_order": "ferromagnetic"}, "notes_on_the_results": {"notes": ["The valence top is in the majority spin, and the conduction bottom in the other.", "The remaining notes are on the crystal's structure and ground state.", "The ground state's moments on uranium are the spins alone, without the orbital moments that spin–orbit coupling brings. The real moments on uranium, and their order, may be quite different, and in many such metals they vanish."]}, "run_times": {"this_property": ["HSE06 single point with band energies, 3 runs (10 atoms, 81 k-points, spin-polarised): from 9.8 min (bands at 5 k-points) to 13 min (bands at 12 k-points) on 16 vCPUs (AMD EPYC), summing to 33 min.", "HSE06 single point with band energies (10 atoms, 81 k-points, bands at 12 k-points, spin-polarised): 20 min on 32 vCPUs (Intel Xeon).", "PBEsol+U single point, 2 runs (10 atoms, 12 k-points, spin-polarised): 10 s to 2.7 min each on 4 vCPUs (Intel Xeon).", "PBEsol+U search for the lowest filling of the orbitals (10 atoms, 12 k-points, spin-polarised, light settings): 2.5 min on 4 vCPUs (Intel Xeon).", "Together these used 20 vCPU-hours."]}}